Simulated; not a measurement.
{"material": "amorphous SiO₂/largely crystalline HfO₂ with an oxide layer of 50% Ce and 50% Dy", "family": "dipole layers between amorphous silica and largely crystalline hafnia", "design": {"dopant": "Ce", "codopant": "Dy", "share": 50}, "added_cations_1e14_per_cm2": {"Ce": 3.63, "Dy": 3.63}, "method": "Learned potentials made this structure. NEP89 quenched the two films, and PET-MAD relaxed them, and then, with every mass set to 25 u, melted the middle of the stack at 5000 K, held it at 3200 K for 4.5 ps, cooled it to 1400 K in 9 ps and then to 100 K, and relaxed it. r²SCAN in our DFT code at 500 eV (PAW, Γ point, dipole correction) then relaxed it for up to 12 steps, towards 0.12 eV/Å. Atoms tagged 0 stayed where the potentials put them, and those tagged 2 moved as one body. The undoped stacks' and crystalline oxides' values were calculated beforehand in our DFT code, with the same PAW files. A threshold shift is the vacuum step of a blank, which is the same stack with a layer of HfO₂, less this stack's. The learned potential is poor for open 4f shells, so it melted Y in place of Dy, and only the DFT relaxation tells the two apart. There Dy is trivalent, with its 4f electrons held in the core, so their levels are left out of the gap.", "check_against_measurements": "This method missed its check: for six elements, differences between mean shifts were 0.32 V off, where 0.25 was allowed and predicting no change gives 0.44. That supports a large change's direction, and not its size. The other quantities are unchecked. No measured shift was compared for Ce. Measured with Dy alone, in other stacks: about −0.25 V from a 1 nm cap, of which an unknown share reached the interface (Van Elshocht et al., Journal of Vacuum Science and Technology B 27, 209, 2009).", "limits": "There is no silicon channel, gate metal or fixed charge, and the layer was put at the interface by hand. The potentials have no explicit long-range electrostatics. PET-MAD's energies favour large dipoles more than r²SCAN's do, so it probably exaggerates differences between layers. The slab's free faces can set its gap. The melt's height is fixed by an assumed volume for each oxide, which the added thickness mostly repeats.", "note": "This is one small glass. Its step scatters from glass to glass by 0.6 to 1.2 V, depending on the layer, so only the mean of many is a prediction. A state's shares are as our DFT code divides it among the atoms, and another division would give other shares.", "caution": "Some of these results are doubtful; see the notes after them.", "zero_of_the_shifts": "The blank only adds HfO₂ to HfO₂, which should shift nothing, yet its vacuum step lies 0.26 ± 0.05 V from that of the stack with no layer, for an unknown cause. So the zero of these shifts is unsure by about that much, and those from the blank were mostly more negative than the measured ones.", "threshold_shift_of_all_cells_V": {"mean": -0.493, "standard_error": 0.064, "cells": 121, "mean_from_the_stack_with_no_layer": -0.224}, "r2SCAN": {"vacuum_step_hafnia_less_silica_eV": -1.974, "slab_gap_eV": 0.935, "highest_filled_state_shares": {"Si": 0.03, "O": 0.95, "Hf": 0.0, "Ce": 0.01, "Dy": 0.01}, "lowest_empty_state_shares": {"Si": 0.0, "O": 0.05, "Hf": 0.0, "Ce": 0.95, "Dy": 0.0}, "threshold_shift_V": -0.427, "largest_force_left_eV_per_angstrom": 0.119, "dopants": {"Ce": {"effective_coordination_number": 5.89, "oxygen_bond_angstrom": 2.29, "share_of_its_oxygens_on_Si": 0.38, "share_of_its_oxygens_on_Hf": 0.79}, "Dy": {"effective_coordination_number": 5.09, "oxygen_bond_angstrom": 2.256, "share_of_its_oxygens_on_Si": 0.72, "share_of_its_oxygens_on_Hf": 0.22}}, "Si_O_Si_bridges": 38, "oxygens_on_one_Si": 20, "O_O_bonds": 0}, "structure_from_the_learned_potentials": {"cell_angstrom": [10.5, 10.5, 29.0], "elements": "Si O O O O O Si Si Si O O Si O O O O Si O Si O O Si Si O O O Si O O Si O O Si Si O Si O Si O O Si Si Si O O O O O Si O O O O O O O O O Si O O O Si O Si O Si O O O Si O Hf Hf Hf O O O O O O O O O O O O Hf Hf Hf O O Hf Hf Hf O Hf Hf O Hf Hf O O O O O Hf O O O Hf Hf O Hf O O O Hf O Hf O O O O O O O O Hf O O O O O O Hf Hf Hf O Hf O O O O Ce O O Dy Dy O Ce O Ce Dy O O O O O O Dy O O O Ce O", "tags": "1110001011101001010110000001010001111000110010010101001010110110100101012222112221122111111211222121212111221111211122122111122222122121222111221111111111111111111111", "positions_angstrom": [[8.95, 4.88, 11.415], [8.939, 5.327, 9.828], [3.689, 0.574, 9.691], [1.648, 9.165, 5.555], [3.771, 7.743, 5.177], [7.476, 1.032, 5.818], [5.226, 2.88, 17.045], [8.667, 5.42, 8.232], [5.67, 9.704, 14.118], [9.129, 0.661, 12.341], [3.976, 5.995, 14.998], [5.131, 8.196, 5.964], [3.232, 5.807, 12.58], [7.151, 5.95, 8.112], [3.136, 3.356, 7.121], [5.446, 9.366, 10.202], [9.757, 3.975, 6.209], [5.739, 4.814, 13.407], [4.71, 3.02, 7.093], [4.232, 2.814, 11.192], [1.958, 4.166, 9.371], [0.182, 9.459, 6.171], [2.316, 7.725, 5.874], [6.136, 0.165, 7.841], [9.752, 8.157, 5.834], [8.655, 4.036, 7.398], [6.038, 0.501, 6.281], [4.306, 9.357, 15.077], [9.465, 2.635, 5.404], [3.169, 2.813, 15.152], [4.958, 1.707, 6.155], [1.26, 6.576, 5.454], [10.224, 6.617, 6.019], [3.798, 9.516, 10.271], [4.691, 2.448, 15.587], [4.653, 1.921, 9.943], [5.84, 8.205, 13.472], [5.891, 5.716, 7.123], [1.317, 1.88, 8.422], [0.708, 3.971, 6.926], [6.479, 10.424, 9.487], [4.166, 5.035, 13.655], [0.189, 0.71, 8.581], [9.818, 6.382, 7.59], [5.731, 0.485, 13.211], [0.458, 9.828, 7.747], [9.933, 0.17, 5.456], [6.161, 1.311, 10.31], [9.016, 1.282, 6.172], [3.377, 3.575, 13.727], [6.062, 6.858, 5.949], [10.364, 0.684, 10.118], [9.345, 1.273, 7.792], [4.539, 5.926, 8.014], [3.429, 8.014, 9.708], [2.402, 7.455, 7.484], [0.048, 4.837, 11.846], [9.585, 5.311, 5.281], [1.129, 9.174, 12.079], [2.017, 1.739, 15.247], [4.741, 8.423, 7.535], [6.74, 2.485, 17.312], [0.054, 1.209, 13.144], [5.104, 2.772, 8.637], [9.289, 10.321, 10.951], [5.697, 9.625, 5.458], [1.774, 3.389, 7.991], [8.018, 3.591, 11.607], [5.662, 4.224, 6.523], [6.7, 9.811, 15.454], [3.788, 7.325, 8.291], [7.983, 10.022, 10.016], [4.532, 4.359, 23.383], [8.032, 9.612, 23.401], [6.282, 1.695, 22.286], [8.032, 0.58, 22.008], [1.244, 9.801, 18.075], [8.85, 7.81, 17.948], [6.284, 8.317, 23.77], [4.533, 3.106, 21.798], [8.036, 8.361, 21.816], [9.403, 2.298, 17.234], [1.486, 7.46, 15.45], [6.28, 5.506, 23.815], [6.279, 0.26, 23.822], [0.09, 4.536, 15.074], [6.113, 4.45, 19.726], [2.822, 0.566, 18.584], [4.413, 8.396, 19.66], [6.208, 5.944, 18.314], [1.305, 7.719, 12.75], [4.532, 0.579, 22.001], [0.525, 2.987, 16.098], [1.013, 3.315, 19.635], [4.532, 9.613, 23.398], [1.032, 0.58, 22.002], [1.032, 4.36, 23.388], [9.752, 5.874, 18.645], [4.534, 8.359, 21.814], [5.56, 8.746, 16.809], [8.03, 4.359, 23.386], [8.012, 5.114, 18.063], [2.782, 0.263, 23.819], [9.955, 1.888, 20.048], [6.315, 8.994, 18.624], [2.789, 7.191, 20.124], [2.784, 6.949, 22.295], [9.778, 3.067, 23.761], [9.814, 4.424, 19.994], [0.961, 2.207, 12.322], [4.477, 3.299, 19.783], [1.133, 8.461, 19.708], [9.785, 8.319, 23.771], [8.18, 8.866, 19.568], [4.393, 7.111, 17.993], [0.649, 4.526, 17.851], [8.033, 5.834, 22.003], [9.781, 1.698, 22.29], [10.026, 1.748, 14.592], [9.784, 6.95, 22.296], [2.784, 5.508, 23.816], [2.832, 9.736, 20.099], [8.138, 0.237, 18.741], [6.198, 7.097, 20.096], [2.814, 4.439, 19.368], [2.783, 3.068, 23.754], [1.027, 3.107, 21.804], [9.783, 0.262, 23.823], [2.782, 1.696, 22.284], [8.031, 3.107, 21.801], [1.281, 1.922, 18.078], [9.782, 5.508, 23.816], [1.034, 5.832, 22.002], [0.858, 7.158, 18.018], [1.032, 8.358, 21.814], [10.076, 0.573, 18.342], [1.032, 9.614, 23.397], [6.283, 6.95, 22.294], [6.281, 3.065, 23.755], [10.232, 8.24, 16.418], [4.078, 9.671, 17.899], [9.839, 7.178, 20.206], [4.533, 5.832, 21.997], [2.782, 8.32, 23.768], [2.641, 5.702, 17.439], [10.022, 9.691, 19.926], [9.69, 10.127, 16.467], [6.353, 2.619, 12.499], [7.064, 6.575, 14.207], [4.267, 2.069, 18.111], [8.035, 1.279, 15.697], [2.669, 9.525, 11.506], [3.096, 7.76, 14.038], [2.045, 3.844, 11.482], [9.136, 7.341, 15.052], [10.244, 9.008, 11.22], [2.77, 1.948, 20.194], [6.154, 1.934, 20.189], [2.553, 3.907, 16.219], [0.859, 10.25, 13.267], [10.45, 6.128, 13.683], [8.465, 6.016, 12.57], [4.938, 4.452, 17.46], [7.338, 2.558, 14.456], [7.885, 2.955, 19.394], [6.413, 6.963, 16.421]]}, "structure_after_r2SCAN": {"cell_angstrom": [10.5, 10.5, 29.0], "elements": "Si O O O O O Si Si Si O O Si O O O O Si O Si O O Si Si O O O Si O O Si O O Si Si O Si O Si O O Si Si Si O O O O O Si O O O O O O O O O Si O O O Si O Si O Si O O O Si O Hf Hf Hf O O O O O O O O O O O O Hf Hf Hf O O Hf Hf Hf O Hf Hf O Hf Hf O O O O O Hf O O O Hf Hf O Hf O O O Hf O Hf O O O O O O O O Hf O O O O O O Hf Hf Hf O Hf O O O O Ce O O Dy Dy O Ce O Ce Dy O O O O O O Dy O O O Ce O", "tags": "1110001011101001010110000001010001111000110010010101001010110110100101012222112221122111111211222121212111221111211122122111122222122121222111221111111111111111111111", "positions_angstrom": [[9.015, 4.64, 11.32], [8.968, 5.25, 9.806], [3.723, 0.515, 9.655], [1.648, 9.165, 5.555], [3.771, 7.743, 5.177], [7.476, 1.032, 5.818], [5.304, 2.318, 16.773], [8.667, 5.42, 8.232], [5.841, 9.35, 13.991], [9.172, 0.401, 12.308], [3.895, 5.686, 14.974], [5.131, 8.196, 5.964], [3.239, 5.526, 12.544], [7.151, 5.95, 8.112], [3.136, 3.356, 7.121], [5.478, 9.307, 10.197], [9.757, 3.975, 6.209], [5.729, 4.55, 13.374], [4.71, 3.02, 7.093], [4.298, 2.685, 11.192], [1.998, 4.15, 9.37], [0.182, 9.459, 6.171], [2.316, 7.725, 5.874], [6.136, 0.165, 7.841], [9.752, 8.157, 5.834], [8.655, 4.036, 7.398], [6.038, 0.501, 6.281], [4.422, 9.05, 14.871], [9.465, 2.635, 5.404], [3.248, 2.336, 14.956], [4.958, 1.707, 6.155], [1.26, 6.576, 5.454], [10.224, 6.617, 6.019], [3.84, 9.47, 10.253], [4.786, 1.917, 15.295], [4.705, 1.851, 9.9], [5.939, 7.876, 13.286], [5.891, 5.716, 7.123], [1.317, 1.88, 8.422], [0.708, 3.971, 6.926], [6.512, 10.345, 9.447], [4.155, 4.744, 13.636], [0.189, 0.71, 8.581], [9.818, 6.382, 7.59], [6.08, 0.213, 13.224], [0.458, 9.828, 7.747], [9.933, 0.17, 5.456], [6.207, 1.233, 10.275], [9.016, 1.282, 6.172], [3.395, 3.277, 13.639], [6.062, 6.858, 5.949], [10.332, 0.654, 10.104], [9.345, 1.273, 7.792], [4.539, 5.926, 8.014], [3.442, 7.974, 9.717], [2.402, 7.455, 7.484], [0.1, 4.514, 11.756], [9.585, 5.311, 5.281], [1.183, 8.946, 11.936], [2.087, 1.276, 15.023], [4.741, 8.423, 7.535], [6.804, 1.892, 17.067], [0.145, 0.911, 13.04], [5.104, 2.772, 8.637], [9.324, 10.16, 10.86], [5.697, 9.625, 5.458], [1.774, 3.389, 7.991], [8.058, 3.364, 11.471], [5.662, 4.224, 6.523], [6.845, 9.324, 15.343], [3.788, 7.325, 8.291], [8.007, 9.883, 9.942], [4.64, 3.751, 23.128], [8.14, 9.004, 23.146], [6.39, 1.087, 22.031], [8.14, -0.028, 21.754], [1.266, 9.234, 17.798], [8.912, 7.319, 17.774], [6.392, 7.709, 23.515], [4.641, 2.498, 21.543], [8.144, 7.753, 21.561], [9.459, 1.83, 17.066], [1.49, 7.258, 15.142], [6.388, 4.899, 23.561], [6.387, -0.347, 23.567], [0.371, 4.218, 14.978], [6.207, 3.866, 19.471], [2.873, -0.009, 18.307], [4.48, 7.844, 19.428], [6.334, 5.368, 18.076], [1.381, 7.45, 12.495], [4.64, -0.029, 21.746], [0.63, 2.571, 15.95], [1.115, 2.741, 19.419], [4.64, 9.006, 23.143], [1.14, -0.028, 21.747], [1.14, 3.753, 23.134], [9.843, 5.317, 18.394], [4.642, 7.751, 21.56], [5.666, 8.262, 16.632], [8.139, 3.751, 23.132], [8.125, 4.554, 17.78], [2.89, -0.345, 23.564], [10.07, 1.32, 19.819], [6.328, 8.576, 18.463], [2.863, 6.599, 19.835], [2.892, 6.341, 22.04], [9.887, 2.459, 23.507], [9.882, 3.838, 19.728], [1.075, 1.891, 12.233], [4.609, 2.671, 19.542], [1.189, 7.889, 19.46], [9.893, 7.712, 23.517], [8.217, 8.349, 19.372], [4.535, 6.535, 17.806], [0.783, 3.984, 17.69], [8.141, 5.227, 21.748], [9.889, 1.09, 22.035], [10.106, 1.463, 14.472], [9.892, 6.342, 22.042], [2.892, 4.9, 23.561], [2.894, 9.163, 19.837], [8.201, -0.245, 18.585], [6.378, 6.559, 19.823], [2.947, 3.847, 19.152], [2.891, 2.46, 23.499], [1.136, 2.499, 21.549], [9.891, -0.345, 23.568], [2.89, 1.088, 22.03], [8.14, 2.5, 21.546], [1.356, 1.371, 17.841], [9.89, 4.9, 23.561], [1.142, 5.224, 21.747], [0.942, 6.604, 17.731], [1.141, 7.75, 21.56], [10.122, 0.042, 18.099], [1.14, 9.006, 23.142], [6.391, 6.342, 22.04], [6.389, 2.457, 23.5], [10.298, 7.841, 16.249], [4.06, 9.042, 17.617], [9.993, 6.568, 19.966], [4.642, 5.224, 21.743], [2.89, 7.712, 23.514], [2.782, 5.162, 17.318], [10.092, 9.123, 19.685], [9.677, 9.701, 16.231], [6.426, 2.435, 12.44], [7.165, 6.237, 14.059], [4.344, 1.483, 17.823], [8.082, 0.922, 15.38], [2.737, 9.439, 11.506], [3.134, 7.513, 13.855], [2.102, 3.6, 11.414], [9.211, 6.918, 14.912], [10.334, 8.87, 11.014], [2.876, 1.345, 19.934], [6.241, 1.339, 19.929], [2.708, 3.34, 16.139], [0.864, 9.921, 13.193], [10.595, 5.814, 13.562], [8.584, 5.746, 12.492], [5.068, 3.894, 17.188], [7.501, 2.457, 14.346], [8.012, 2.353, 19.131], [6.53, 6.494, 16.244]]}, "notes_on_the_results": {"known_limit": "Where our DFT code holds a lanthanide's 4f shell in the core, it uses pslibrary's PAW files with an added f projector. That projector was set by agreement with VASP, so a repeat in VASP isn't wholly independent. "}, "run_times": ["melt and quench of 2 cells with the learned potential PET-MAD, 64 runs (166 atoms): 2,069 to 6,482 s each on 4 vCPUs (AMD EPYC, Intel Xeon).", "r²SCAN relaxation in our DFT code, 128 runs (166 atoms): 449 to 12,205 s each on 16 vCPUs (AMD EPYC, Intel Xeon).", "HSE06 single point in our DFT code, 3 runs (166 atoms): 586 to 864 s each on 16 vCPUs (AMD EPYC, Intel Xeon)."]}